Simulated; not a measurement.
{"formula": "PtAuTeO6", "space_group": "C2/c", "property": "Mössbauer parameters", "of": {"nucleus": "197Au"}, "method": {"name": "r²SCAN", "program": "dft", "known_error": "Those of linear gold(I) were 11 to 38% too small, and those of square-planar gold(III) up to 1.9 mm/s off, most of all where the measured one is near zero. These runs use the DFT code's usual PAW data, as the ground state did."}, "notes": ["The hyperfine field rests on the calculated magnetic order, leaves out its orbital and dipolar parts, which can be as large, and isn't given as a value. It has hardly been tested at this nucleus, and may be several times off.", "Spin–orbit coupling is left out, which can move the gradients at and beside Pt, Au and Te. In our tests it moved some heavy elements' by next to nothing, and Bi's in Bi₂Se₃ by over half.", "The gradients are those of the magnetic state, whose order, uneven filling of the orbitals or slight distortion can give a site a gradient or an asymmetry that the structure's symmetry forbids.", "The line was fitted to shifts from −1.47 to +2.45 mm/s, so one outside that range may be further off.", "The remaining notes are on the crystal's structure and ground state.", "r²SCAN can choose the wrong magnetic order, or give one to a crystal that really has none."], "caution": "The crystal's structure or ground state is in some doubt; see the notes after the results.", "values": {"sites": {"Au": {"isomer_shift_mm_per_s": null, "quadrupole_splitting_mm_per_s": -1.39, "Vzz_1e21_V_per_m2": -12.6, "asymmetry": 0.47, "Vzz_axis": "at 85° to its shortest bond (to O)", "contact_hyperfine_field_T": null}}}, "structure": {"cell": {"a": 5.119, "b": 9.277, "c": 9.695, "beta": 94.05}, "sites": [["Pt", "4e", 0, 0.3737, 0.25], ["Au", "4a", 0, 0, 0], ["Te", "4e", 0, 0.7033, 0.25], ["O", "8f", 0.1548, 0.4595, 0.8604], ["O", "8f", 0.1891, 0.1474, 0.8648], ["O", "8f", 0.2005, 0.2214, 0.3566]], "relaxed_in": "r²SCAN", "starting_structure": "a calculated one from the Alexandria database"}, "ground_state": {"method": "r²SCAN", "program": "dft", "energy_above_hull_meV_per_atom": 57, "magnetic_order": "antiferromagnetic", "kind_of_order_is_decided_in_this_method": false}, "notes_on_the_results": {"notes": ["The parameters are for atoms at rest. Velocities are for the γ ray of 77.3 keV. The splitting has the sign of eQVzz, for the ground level's tabulated quadrupole moment Q of +547 mb (Stone, IAEA, INDC(NDS)-0833, 2021).", "At Au the isomer shift comes out as −4.66 mm/s.", "At Au the calculation gives a contact hyperfine field of size 115.7 T.", "By Löwdin's projections in the DFT code, Au's d orbitals hold 9.29 electrons, and dxy + dx²−y² − (dxz + dyz)/2 − dz² is −0.48, with z along the axis of Vzz. These counts move charge from anions to cations, so they compare only between sites with like neighbours, and to about 0.03 electron. A positive imbalance makes Vzz more positive, but uneven p orbitals, which aren't counted, often outweigh it.", "The isomer shift is against a source in Pt, from the density at the nucleus by a straight line that is fitted to the measured shifts of 12 sites. It misses those by nearly a fifth of their range, so the shift isn't given as a value.", "The remaining notes are on the crystal's structure and ground state.", "The crystal's relaxation began in space group P-31c with 18 atoms in the primitive cell, and didn't keep that symmetry.", "The magnetic order is undecided, since the states that were compared may fill their orbitals differently.", "Against the structure on which the magnetic orders were first compared, the lowest one's relaxation strains the crystal by up to 4.4% and shifts atoms by up to 0.39 Å.", "The ground state's band edges weren't searched for again with spin–orbit coupling, so its gap with that may be too wide.", "Without a U, the gap in r²SCAN of a compound with moments on an open d shell can be several times too narrow."]}, "run_times": {"this_property": ["r²SCAN single point with electric field gradients (36 atoms, 384 k-points, spin-polarised): 7.0 min on 16 vCPUs (Intel Xeon).", "r²SCAN single point (36 atoms, 384 k-points, spin-polarised): 2.9 min on 16 vCPUs (AMD EPYC).", "Together these used 2.6 vCPU-hours."]}}